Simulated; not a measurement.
{"material": "amorphous SiO₂/largely crystalline HfO₂ with an oxide layer of 75% Al and 25% Ca", "family": "dipole layers between amorphous silica and largely crystalline hafnia", "design": {"dopant": "Ca", "codopant": "Al", "share": 75}, "added_cations_1e14_per_cm2": {"Al": 5.44, "Ca": 1.81}, "method": "Learned potentials made this structure. NEP89 quenched the two films, and PET-MAD relaxed them, and then, with every mass set to 25 u, melted the middle of the stack at 5000 K, held it at 3200 K for 4.5 ps, cooled it to 1400 K in 9 ps and then to 100 K, and relaxed it. r²SCAN at 500 eV (PAW, Γ point, dipole correction) then relaxed it for up to 12 steps, towards 0.12 eV/Å. Atoms tagged 0 stayed where the potentials put them, and those tagged 2 moved as one body. The undoped stacks' and crystalline oxides' values were calculated beforehand in the DFT code, with the same PAW files. A threshold shift is the vacuum step of a blank, which is the same stack with a layer of HfO₂, less this stack's.", "check_against_measurements": "This method missed its check: for six elements, differences between mean shifts were 0.32 V off, where 0.25 was allowed and predicting no change gives 0.44. That supports a large change's direction, and not its size. The other quantities are unchecked. Measured with Al alone, in other stacks: +40 mV for each 10¹⁴/cm² (Suarez-Segovia et al., IEEE Electron Device Letters), and +0.12 V for 0.56 nm of its oxide (Zheng et al., IEEE Transactions on Electron Devices, 2022). No measured shift was compared for Ca.", "limits": "There is no silicon channel, gate metal or fixed charge, and the layer was put at the interface by hand. The potentials have no explicit long-range electrostatics. PET-MAD's energies favour large dipoles more than r²SCAN's do, so it probably exaggerates differences between layers. The slab's free faces can set its gap. The melt's height is fixed by an assumed volume for each oxide, which the added thickness mostly repeats.", "note": "This is one small glass. Its step scatters from glass to glass by 0.6 to 1.2 V, depending on the layer, so only the mean of many is a prediction. A state's shares are as the DFT code divides it among the atoms, and another division would give other shares.", "zero_of_the_shifts": "The blank only adds HfO₂ to HfO₂, which should shift nothing, yet its vacuum step lies 0.26 ± 0.05 V from that of the stack with no layer, for an unknown cause. So the zero of these shifts is unsure by about that much, and those from the blank were mostly more negative than the measured ones. This layer's mean shift is negative from the blank and positive from the stack with no layer, so the calculation doesn't show which way it moves a threshold.", "threshold_shift_of_all_cells_V": {"mean": -0.211, "standard_error": 0.076, "cells": 126, "mean_from_the_stack_with_no_layer": 0.06}, "r2SCAN": {"vacuum_step_hafnia_less_silica_eV": -2.046, "slab_gap_eV": 3.779, "highest_filled_state_shares": {"Si": 0.03, "O": 0.96, "Hf": 0.0, "Al": 0.01, "Ca": 0.0}, "lowest_empty_state_shares": {"Si": 0.0, "O": 0.39, "Hf": 0.6, "Al": 0.01, "Ca": 0.0}, "threshold_shift_V": 0.133, "largest_force_left_eV_per_angstrom": 0.076, "dopants": {"Al": {"effective_coordination_number": 4.18, "oxygen_bond_angstrom": 1.808, "share_of_its_oxygens_on_Si": 0.52, "share_of_its_oxygens_on_Hf": 0.52}, "Ca": {"effective_coordination_number": 5.18, "oxygen_bond_angstrom": 2.345, "share_of_its_oxygens_on_Si": 0.64, "share_of_its_oxygens_on_Hf": 0.55}}, "Si_O_Si_bridges": 38, "oxygens_on_one_Si": 20, "O_O_bonds": 0}, "structure_from_the_learned_potentials": {"cell_angstrom": [10.5, 10.5, 29.0], "elements": "Si Si O O O O Si Si O Si Si Si O O Si O O O O O Si Si Si O Si Si O O Si Si O Si O O O O O Si Si O O O O O O O O O O O Si O Si O O O Si O O O Si O O O O O O O O Si Si O O O O O O O O Hf Hf O Hf Hf O O Hf O O Hf Hf O O O Hf O O O O O O O Hf O O Hf Hf Hf Hf O O Hf Hf O O O Hf Hf O O O O O O Hf O O Hf Hf O O O O Hf O O Hf O O O Hf O Hf O O Al Al O O O Al Al Al O O Ca Al Ca O O O O O", "tags": "0101000101110111110101010110000011101111000110111011010110100001100110101222221122222221122112121212111111122221122122211121221212122111112211111111111111111111111", "positions_angstrom": [[0.085, 1.847, 6.56], [1.096, 8.22, 9.634], [5.733, 1.923, 9.222], [4.034, 3.386, 12.501], [9.48, 2.924, 5.929], [9.494, 8.159, 6.5], [8.336, 3.964, 6.555], [1.809, 10.23, 11.996], [6.788, 7.422, 6.27], [2.935, 2.708, 11.496], [6.811, 1.856, 10.441], [3.918, 10.366, 14.324], [6.843, 3.628, 5.981], [5.349, 5.855, 11.578], [5.894, 7.297, 11.074], [2.618, 1.128, 11.617], [7.504, 7.028, 10.868], [0.318, 4.694, 17.552], [8.656, 5.58, 6.451], [9.645, 7.963, 12.742], [0.212, 9.227, 6.851], [10.415, 3.804, 11.934], [4.4, 2.756, 8.827], [1.67, 6.971, 13.101], [8.275, 7.118, 6.932], [8.702, 7.751, 10.011], [1.8, 9.141, 10.789], [4.267, 8.167, 5.488], [3.259, 9.254, 6.239], [3.869, 7.798, 8.607], [1.657, 8.867, 6.127], [5.261, 3.991, 6.242], [9.316, 2.841, 15.952], [8.794, 9.277, 10.499], [6.699, 7.283, 14.378], [4.216, 2.88, 5.617], [2.82, 9.61, 13.233], [6.382, 10.043, 12.511], [0.05, 6.79, 13.215], [3.457, 3.192, 10.05], [1.594, 2.156, 6.011], [10.28, 0.24, 6.364], [2.362, 7.375, 9.035], [4.928, 7.82, 9.844], [9.858, 2.934, 13.214], [8.092, 7.309, 8.552], [8.294, 1.692, 9.763], [1.564, 3.555, 11.877], [6.683, 3.181, 11.36], [3.715, 9.208, 7.809], [10.437, 2.657, 14.749], [7.868, 10.052, 13.109], [5.203, 6.975, 6.168], [10.265, 5.335, 12.525], [8.313, 3.641, 8.136], [1.295, 9.072, 15.585], [0.044, 8.091, 15.955], [0.012, 2.103, 8.161], [10.323, 7.258, 10.048], [4.516, 6.73, 7.607], [3.172, 1.799, 6.288], [5.078, 5.465, 5.542], [3.427, 1.845, 7.899], [5.418, 5.938, 16.135], [9.908, 3.543, 10.41], [3.462, 0.288, 5.731], [4.916, 3.97, 7.854], [0.554, 1.219, 14.909], [6.35, 0.537, 11.238], [9.313, 2.744, 9.03], [5.594, 6.116, 14.492], [0.502, 9.185, 8.469], [10.432, 6.847, 14.915], [4.314, 4.263, 21.699], [1.837, 2.507, 23.456], [4.646, 6.012, 23.51], [9.896, 2.505, 23.511], [1.837, 6.01, 23.457], [4.097, 9.101, 15.39], [9.334, 5.931, 18.202], [3.203, 9.509, 21.984], [7.086, 9.511, 23.455], [5.791, 7.758, 23.085], [0.54, 4.254, 23.086], [4.314, 0.76, 21.7], [1.786, 7.76, 21.498], [0.539, 7.756, 23.085], [2.775, 4.272, 17.653], [0.335, 2.555, 19.076], [0.542, 0.755, 23.086], [8.454, 9.508, 21.983], [4.177, 6.538, 13.872], [2.95, 5.903, 19.744], [9.566, 0.757, 21.698], [4.274, 9.578, 18.069], [7.036, 7.756, 21.498], [2.62, 0.282, 17.59], [1.837, 9.508, 23.456], [2.943, 9.534, 19.789], [7.088, 6.011, 23.458], [5.339, 3.903, 17.934], [0.419, 9.459, 19.44], [6.855, 4.144, 19.455], [9.137, 8.953, 16.07], [8.228, 0.94, 17.94], [1.705, 7.713, 19.335], [1.497, 4.292, 19.335], [3.202, 6.012, 21.984], [5.789, 0.758, 23.086], [4.645, 9.508, 23.51], [7.084, 2.508, 23.455], [7.39, 7.785, 16.131], [9.356, 9.721, 18.175], [9.897, 6.006, 23.508], [1.786, 4.259, 21.5], [8.253, 6.062, 16.431], [8.453, 2.506, 21.984], [8.453, 6.006, 21.983], [4.643, 2.512, 23.512], [8.15, 9.662, 19.853], [5.632, 2.529, 19.986], [1.145, 3.815, 14.972], [9.564, 4.254, 21.7], [8.101, 2.478, 19.951], [3.203, 2.511, 21.983], [7.036, 0.758, 21.499], [2.919, 2.458, 19.644], [5.788, 4.26, 23.087], [2.777, 7.753, 14.635], [7.033, 4.26, 21.5], [8.121, 5.914, 19.858], [1.786, 0.761, 21.499], [9.564, 7.757, 21.696], [6.753, 7.86, 19.432], [5.69, 6.15, 19.128], [0.212, 0.657, 17.479], [6.784, 0.865, 19.464], [3.278, 7.711, 17.955], [4.315, 7.76, 21.697], [9.896, 9.506, 23.51], [1.518, 0.743, 19.23], [0.41, 6.082, 19.622], [4.21, 5.805, 17.791], [5.595, 9.518, 19.656], [6.084, 4.652, 13.941], [1.617, 0.429, 16.027], [1.576, 4.754, 16.369], [3.119, 0.979, 15.116], [0.287, 10.485, 12.373], [5.312, 0.189, 13.606], [9.432, 2.386, 17.799], [4.451, 2.518, 18.671], [9.279, 9.583, 12.177], [5.15, 0.99, 18.046], [0.301, 7.58, 17.498], [2.608, 4.864, 13.474], [5.634, 4.248, 12.214], [7.302, 4.07, 15.96], [5.987, 8.453, 17.417], [2.5, 6.138, 15.834], [8.352, 7.847, 18.199], [8.331, 3.984, 18.038], [5.795, 8.577, 12.101]]}, "structure_after_r2SCAN": {"cell_angstrom": [10.5, 10.5, 29.0], "elements": "Si Si O O O O Si Si O Si Si Si O O Si O O O O O Si Si Si O Si Si O O Si Si O Si O O O O O Si Si O O O O O O O O O O O Si O Si O O O Si O O O Si O O O O O O O O Si Si O O O O O O O O Hf Hf O Hf Hf O O Hf O O Hf Hf O O O Hf O O O O O O O Hf O O Hf Hf Hf Hf O O Hf Hf O O O Hf Hf O O O O O O Hf O O Hf Hf O O O O Hf O O Hf O O O Hf O Hf O O Al Al O O O Al Al Al O O Ca Al Ca O O O O O", "tags": "0101000101110111110101010110000011101111000110111011010110100001100110101222221122222221122112121212111111122221122122211121221212122111112211111111111111111111111", "positions_angstrom": [[0.085, 1.847, 6.56], [1.089, 8.209, 9.616], [5.733, 1.923, 9.222], [4.005, 3.352, 12.473], [9.48, 2.924, 5.929], [9.494, 8.159, 6.5], [8.336, 3.964, 6.555], [1.778, 10.211, 11.953], [6.788, 7.422, 6.27], [2.914, 2.672, 11.465], [6.814, 1.842, 10.428], [3.844, 10.374, 14.269], [6.843, 3.628, 5.981], [5.333, 5.835, 11.528], [5.883, 7.288, 11.052], [2.606, 1.095, 11.581], [7.494, 7.025, 10.871], [0.241, 4.662, 17.342], [8.656, 5.58, 6.451], [9.61, 7.955, 12.724], [0.212, 9.227, 6.851], [10.402, 3.793, 11.859], [4.4, 2.756, 8.827], [1.645, 6.997, 13.024], [8.275, 7.118, 6.932], [8.688, 7.748, 10.006], [1.802, 9.116, 10.768], [4.267, 8.167, 5.488], [3.259, 9.254, 6.239], [3.869, 7.798, 8.607], [1.657, 8.867, 6.127], [5.261, 3.991, 6.242], [9.24, 2.774, 15.78], [8.76, 9.274, 10.486], [6.693, 7.239, 14.161], [4.216, 2.88, 5.617], [2.78, 9.578, 13.191], [6.342, 10.028, 12.484], [0.031, 6.772, 13.127], [3.452, 3.197, 10.042], [1.594, 2.156, 6.011], [10.28, 0.24, 6.364], [2.362, 7.375, 9.035], [4.93, 7.826, 9.831], [9.763, 2.901, 13.07], [8.092, 7.309, 8.552], [8.308, 1.688, 9.778], [1.537, 3.505, 11.832], [6.685, 3.156, 11.362], [3.715, 9.208, 7.809], [10.355, 2.588, 14.584], [7.824, 10.026, 13.098], [5.203, 6.975, 6.168], [10.276, 5.32, 12.441], [8.313, 3.641, 8.136], [1.184, 9.018, 15.449], [-0.059, 8.025, 15.804], [0.012, 2.103, 8.161], [10.314, 7.259, 10.052], [4.516, 6.73, 7.607], [3.172, 1.799, 6.288], [5.078, 5.465, 5.542], [3.427, 1.845, 7.899], [5.39, 6.067, 15.989], [9.913, 3.588, 10.34], [3.462, 0.288, 5.731], [4.916, 3.97, 7.854], [0.436, 1.136, 14.726], [6.338, 0.525, 11.22], [9.313, 2.744, 9.03], [5.544, 6.131, 14.334], [0.502, 9.185, 8.469], [10.426, 6.739, 14.818], [4.116, 4.174, 21.464], [1.64, 2.419, 23.222], [4.449, 5.924, 23.276], [9.699, 2.417, 23.277], [1.64, 5.922, 23.223], [3.986, 9.134, 15.384], [9.199, 5.83, 18.006], [3.006, 9.421, 21.749], [6.889, 9.423, 23.221], [5.594, 7.67, 22.851], [0.342, 4.166, 22.852], [4.116, 0.672, 21.465], [1.588, 7.672, 21.264], [0.341, 7.668, 22.851], [2.684, 4.095, 17.462], [0.167, 2.491, 18.879], [0.345, 0.667, 22.852], [8.257, 9.42, 21.749], [4.13, 6.601, 13.742], [2.79, 5.822, 19.488], [9.369, 0.668, 21.464], [4.121, 9.511, 17.822], [6.839, 7.668, 21.264], [2.44, 0.203, 17.403], [1.64, 9.419, 23.222], [2.754, 9.441, 19.568], [6.89, 5.923, 23.224], [5.222, 3.851, 17.664], [0.231, 9.39, 19.237], [6.702, 4.068, 19.211], [9.029, 8.857, 15.888], [8.046, 0.852, 17.715], [1.546, 7.64, 19.105], [1.344, 4.208, 19.121], [3.005, 5.923, 21.75], [5.591, 0.67, 22.852], [4.448, 9.42, 23.276], [6.886, 2.419, 23.221], [7.275, 7.679, 15.965], [9.182, 9.639, 17.975], [9.699, 5.918, 23.274], [1.589, 4.17, 21.266], [8.173, 5.96, 16.215], [8.256, 2.417, 21.75], [8.256, 5.918, 21.749], [4.446, 2.424, 23.277], [7.953, 9.577, 19.62], [5.446, 2.476, 19.724], [1.076, 3.721, 14.787], [9.366, 4.166, 21.465], [7.919, 2.384, 19.715], [3.006, 2.423, 21.749], [6.838, 0.67, 21.265], [2.757, 2.367, 19.444], [5.591, 4.172, 22.853], [2.724, 7.73, 14.586], [6.836, 4.172, 21.266], [7.948, 5.812, 19.639], [1.589, 0.673, 21.264], [9.367, 7.669, 21.462], [6.581, 7.804, 19.2], [5.528, 6.095, 18.895], [0.029, 0.609, 17.298], [6.576, 0.79, 19.224], [3.13, 7.644, 17.712], [4.117, 7.672, 21.463], [9.699, 9.418, 23.276], [1.347, 0.662, 19.036], [0.247, 5.991, 19.446], [4.061, 5.718, 17.562], [5.394, 9.445, 19.451], [5.982, 4.633, 13.863], [1.476, 0.374, 15.862], [1.509, 4.633, 16.186], [3.003, 0.992, 15.003], [0.254, 10.459, 12.309], [5.263, 0.164, 13.587], [9.287, 2.265, 17.599], [4.263, 2.487, 18.4], [9.237, 9.573, 12.157], [4.956, 0.932, 17.816], [0.193, 7.517, 17.339], [2.582, 4.887, 13.353], [5.588, 4.218, 12.139], [7.245, 3.947, 15.728], [5.918, 8.473, 17.236], [2.507, 5.981, 15.68], [8.228, 7.732, 18.008], [8.221, 3.894, 17.83], [5.748, 8.573, 12.072]]}, "run_times": ["melt and quench of 2 cells with the learned potential PET-MAD, 64 runs (163 atoms): 1,989 to 5,285 s each on 4 vCPUs (AMD EPYC, Intel Xeon).", "r²SCAN relaxation, 127 runs (163 atoms): 100 to 832 s each on 16 vCPUs (AMD EPYC, Intel Xeon).", "HSE06 single point, 4 runs (163 atoms): 403 to 799 s each on 16 vCPUs (AMD EPYC, Intel Xeon)."]}